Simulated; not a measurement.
{"formula": "UPdSn", "space_group": "P6_3/mmc", "property": "electric field gradients and quadrupole couplings", "method": {"name": "r²SCAN", "program": "our DFT code", "known_error": "In our tests on 74 crystals, none a known magnet or with a U, 83 quadrupole couplings lay typically 10% from the measured ones, but small ones can be far off, and in four salts with nearly degenerate d orbitals Fe's Mössbauer splittings were mostly 1.6 to 3 times too large."}, "notes": ["The gradients are for atoms at rest. Vzz is the tensor's principal value of largest size. A coupling is the size of eQVzz/h, for the isotope's tabulated quadrupole moment Q (Stone, IAEA, INDC(NDS)-0833, 2021).", "Spin–orbit coupling is left out, which can move the gradients at and beside U and Sn. In our tests it moved some heavy elements' by next to nothing, and Bi's in Bi₂Se₃ by over half.", "The gradient at Pd is what is left of large parts that cancel. In our repeats of gradients over 0.3 × 10²¹ V/m² that passed our other checks, our DFT code's and VASP's sizes differed by over a quarter at 3 of 36 sites of Pd and 12 of 55 of Pt.", "The gradients are those of the magnetic state, whose order, uneven filling of the orbitals or slight distortion can give a site a gradient or an asymmetry that the structure's symmetry forbids. Where it makes a site's atoms differ, the largest is given. An NQR line leaves out the hyperfine field of that order, which would split it.", "The remaining notes are on the crystal's structure and ground state.", "A partly filled 5f shell has several states in r²SCAN, and a calculation can end in one that is up to 0.1 eV per atom above the lowest, with another gap and another ranking of the magnetic orders. In our tests, r²SCAN's volumes for metals with moments on uranium ran from 4% too small to 7% too large.", "DFT can miss strong correlation in the 5f bands of uranium, so the real states at the Fermi level may be quite different.", "r²SCAN can give a metal moments that are too large, or that the real one lacks, and can choose the wrong order."], "caution": "Some of these results are doubtful; see the notes after them.", "structure": {"cell": {"a": 4.948, "c": 5.916}, "sites": [["U", "2a", 0, 0, 0], ["Pd", "2c", "1/3", "2/3", 0.25], ["Sn", "2d", "1/3", "2/3", 0.75]], "relaxed_in": "r²SCAN", "starting_structure": "a calculated one from the Materials Project"}, "values": {"sites": {"U": {"Vzz_1e21_V_per_m2": null}, "Pd": {"Vzz_1e21_V_per_m2": -2.91, "asymmetry": 0.08, "Vzz_axis": "along c (towards a neighbouring Sn)", "isotope": "105Pd", "quadrupole_coupling_size_MHz": 46.4, "highest_NQR_line_MHz": 13.9}, "Sn": {"Vzz_1e21_V_per_m2": 4.79, "asymmetry": 0.15}}}, "ground_state": {"method": "r²SCAN", "program": "our DFT code", "energy_above_hull_meV_per_atom": 0, "magnetic_order": "antiferromagnetic"}, "notes_on_the_results": {"notes": ["In 10²¹ V/m², Vzz comes out as +54.4 (asymmetry 0.00) at U. That isn't given as a value, since the f shell may be partly filled, and this calculation can't be relied on for which of its orbitals are filled.", "By Löwdin's projections, Pd's d orbitals hold 9.23 electrons, and dxy + dx²−y² − (dxz + dyz)/2 − dz² is −0.08, with z along the axis of Vzz. These counts move charge from anions to cations, so they compare only between sites with like neighbours, and to about 0.03 electron. A positive imbalance makes Vzz more positive, but uneven p orbitals, which aren't counted, often outweigh it.", "At Sn, a coarser mesh of k-points may change the gradient by up to a quarter, or by 0.04 × 10²¹ V/m² where it is small.", "The remaining notes are on the crystal's structure and ground state.", "The ground state's moments on uranium are the spins alone, without the orbital moments that spin–orbit coupling brings. The real moments on uranium, and their order, may be quite different, and in many such metals they vanish."]}, "run_times": {"this_property": ["Our DFT code, r²SCAN single point with electric field gradients, 2 runs (12 atoms, spin-polarised): 48 s (336 k-points) and 89 s (792 k-points) on 16 vCPUs (AMD EPYC).", "Our DFT code, r²SCAN single point (12 atoms, 336 k-points, spin-polarised): 50 s on 16 vCPUs (AMD EPYC).", "Together these used 50 vCPU-minutes."]}}